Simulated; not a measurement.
{"material": "amorphous SiZrO₄ on 4H-SiC", "family": "amorphous insulators on GaN and silicon carbide", "design": {"channel": "4H-SiC", "host": "Zr", "guest": "Si", "share": 0.5, "nitrogen": 0}, "what": "one cell of amorphous SiZrO₄", "formula": "Zr18O72Si18", "method": "Quenched from the melt with the learned potential PET-MAD, which also gave the vibrations, and relaxed with its cell in r²SCAN (our DFT code). The gap with vibrations is from one snapshot, so its difference from the gap at rest is noisy. A gap is at Γ. It passes over one filled level for every 20 anions, and up to as many empty ones that are spread over fewer than ten atoms. The optical permittivity is from r²SCAN in VASP.", "check_against_measurements": {"summary": "Barriers for holes were compared with 18 photoemission values from three groups, mostly of simple oxides on GaN. A change of insulator within one group's values was 0.63 eV off, against 1.03 eV for predicting no change, but among the metal oxides alone it was hardly better than predicting no change. Barriers for electrons failed the same check (1.6 eV off, no better than no change), and oxynitrides, the interface's own dipole and the other properties are unchecked.", "properties": {"barrier for holes": {"bar": "missed, with an error in a change of 0.63 eV, where 0.5 was allowed and predicting no change gives 1.03", "least_change_taken_as_resolved": "0.65 eV"}}, "failed": {"barrier for electrons": "an error in a change of 1.63 eV, against a bar of 0.50 and 1.60 for predicting no change"}}, "known_limit": "Against 12 measured cases on GaN and SiC, ten of this method's conduction edges were within about 0.8 eV, as often high as low. MgO's was about 3 eV too low, and that of an oxide of Al and Ti 1.5 eV too high. So a change in the barrier for electrons between insulators was no better than predicting none.", "caveats": ["By our own rule, a cell is partly crystallised if its cations' strongest Bragg peak is over half a perfect crystal's. Glassy ones have 0.15 to 0.4 of it, and some lie between.", "The hybrid's gaps of these glasses can miss those of real films by about 2 eV either way. Silica's is 9.9 eV against a measured 8.9 (Afanas'ev and Stesmans, 2000), and MgO's barriers on GaN are 2.3 eV for holes and 0.1 for electrons, against a measured 1.2 and 2.8 (Supardan and colleagues, 2019)."], "quench_ps": 13.8, "partly_crystallised": false, "density_g_cm3": 3.383, "optical_permittivity_zz": 2.992, "gap_ev": {"r2scan": 4.615, "hse06": 5.742, "dielectric_dependent_pbe0": 7.359, "dielectric_dependent_pbe0_with_vibrations": 7.357}, "cations": {"Si": {"anions_around": 4.0, "median_bond_angstrom": 1.627}, "Zr": {"anions_around": 5.944, "median_bond_angstrom": 2.106}}, "largest_force_left_ev_angstrom": 0.033, "structure_from_learned_potential": {"lattice_angstrom": [[11.753, 0.0, 0.0], [0.0, 11.753, 0.0], [0.0, 0.0, 11.753]], "sites_fractional": [["Si", 0.3021, 0.5363, 0.2577], ["O", 0.523, 0.4355, 0.1415], ["O", 0.4523, 0.2717, 0.3076], ["Si", 0.1782, 0.2572, 0.769], ["O", 0.2987, 0.3829, 0.9873], ["O", 0.0497, 0.0308, 0.3545], ["O", 0.3677, 0.8623, 0.1682], ["Zr", 0.6445, 0.1276, 0.5831], ["O", 0.4531, 0.2431, 0.9744], ["O", 0.7186, 0.0108, 0.9486], ["O", 0.0038, 0.8192, 0.2677], ["O", 0.967, 0.8137, 0.6235], ["O", 0.7447, 0.1454, 0.4497], ["O", 0.4006, 0.6116, 0.1939], ["Zr", 0.1739, 0.1046, 0.241], ["Si", 0.0597, 0.7356, 0.6958], ["Zr", 0.8339, 0.9279, 0.6502], ["O", 0.654, 0.9365, 0.5618], ["Si", 0.0986, 0.5873, 0.5244], ["Zr", 0.3564, 0.188, 0.4402], ["O", 0.8432, 0.3062, 0.757], ["Si", 0.7156, 0.8843, 0.8972], ["Zr", 0.5812, 0.1209, 0.0004], ["O", 0.2302, 0.557, 0.5458], ["O", 0.1261, 0.3354, 0.6684], ["O", 0.5952, 0.8633, 0.8383], ["O", 0.5945, 0.6434, 0.0835], ["Zr", 0.8099, 0.1673, 0.8483], ["O", 0.0289, 0.7244, 0.8281], ["O", 0.0139, 0.6465, 0.1011], ["O", 0.9222, 0.4987, 0.2232], ["O", 0.917, 0.0079, 0.1658], ["Si", 0.3847, 0.3324, 0.892], ["Si", 0.4438, 0.885, 0.0565], ["O", 0.4456, 0.4958, 0.5888], ["Zr", 0.6288, 0.2201, 0.3197], ["O", 0.4931, 0.6792, 0.7755], ["O", 0.2333, 0.8683, 0.425], ["O", 0.6586, 0.2153, 0.8831], ["Zr", 0.9117, 0.1259, 0.3987], ["Si", 0.9454, 0.523, 0.0864], ["O", 0.6548, 0.7525, 0.4397], ["Si", 0.5312, 0.5655, 0.1796], ["Zr", 0.2997, 0.9015, 0.5992], ["Zr", 0.0537, 0.8812, 0.4525], ["Zr", 0.0217, 0.6428, 0.2787], ["O", 0.4692, 0.4265, 0.8435], ["Si", 0.3377, 0.4784, 0.5082], ["O", 0.6595, 0.2855, 0.6345], ["O", 0.9561, 0.2946, 0.3938], ["Zr", 0.4116, 0.3067, 0.1443], ["Zr", 0.8484, 0.434, 0.3921], ["Si", 0.0598, 0.0774, 0.6496], ["O", 0.9836, 0.8525, 0.036], ["Zr", 0.5321, 0.5249, 0.7289], ["O", 0.5303, 0.1625, 0.4634], ["O", 0.3968, 0.8824, 0.7372], ["O", 0.8266, 0.4167, 0.5565], ["O", 0.1843, 0.7815, 0.6621], ["O", 0.0384, 0.1975, 0.1566], ["O", 0.4501, 0.0128, 0.0079], ["O", 0.295, 0.3454, 0.5092], ["O", 0.0434, 0.4839, 0.4485], ["O", 0.0409, 0.6068, 0.6459], ["O", 0.4146, 0.7999, 0.9514], ["O", 0.1182, 0.2632, 0.8928], ["O", 0.5761, 0.8658, 0.102], ["O", 0.8946, 0.9685, 0.4913], ["O", 0.8236, 0.6152, 0.3779], ["O", 0.2768, 0.414, 0.1999], ["Zr", 0.149, 0.3134, 0.0481], ["O", 0.8191, 0.8453, 0.8137], ["O", 0.952, 0.0372, 0.7253], ["O", 0.5494, 0.9335, 0.3498], ["O", 0.2626, 0.203, 0.1306], ["O", 0.3424, 0.0626, 0.5526], ["O", 0.0129, 0.1686, 0.5539], ["O", 0.4445, 0.8366, 0.5009], ["O", 0.7355, 0.753, 0.2231], ["O", 0.8233, 0.1774, 0.2442], ["O", 0.1238, 0.977, 0.5804], ["O", 0.7467, 0.7873, 0.9989], ["O", 0.6072, 0.5875, 0.2952], ["O", 0.3146, 0.2773, 0.7866], ["O", 0.364, 0.5165, 0.3798], ["O", 0.7047, 0.3644, 0.343], ["Si", 0.5794, 0.8662, 0.4672], ["Si", 0.6616, 0.7602, 0.107], ["O", 0.8536, 0.5682, 0.9955], ["O", 0.1829, 0.6044, 0.2673], ["O", 0.1844, 0.2135, 0.3859], ["O", 0.3324, 0.0629, 0.3117], ["Si", 0.4692, 0.8055, 0.8234], ["O", 0.0665, 0.6989, 0.4452], ["Si", 0.706, 0.6754, 0.3371], ["Si", 0.7601, 0.3763, 0.6709], ["Zr", 0.9212, 0.7259, 0.9527], ["Si", 0.9077, 0.1442, 0.1373], ["O", 0.1608, 0.1268, 0.7271], ["O", 0.6951, 0.4869, 0.7224], ["O", 0.1394, 0.9623, 0.1565], ["O", 0.5853, 0.1869, 0.1548], ["Si", 0.0134, 0.9089, 0.1565], ["O", 0.742, 0.0641, 0.7151], ["O", 0.8705, 0.1767, 0.0105], ["Zr", 0.3776, 0.9019, 0.3307], ["Zr", 0.102, 0.3152, 0.4995], ["O", 0.0264, 0.4247, 0.043]]}, "structure_after_r2scan": {"lattice_angstrom": [[11.404, 0.028, -0.149], [0.028, 12.053, 0.343], [-0.149, 0.343, 11.796]], "sites_fractional": [["Si", 0.3037, 0.5414, 0.2594], ["O", 0.5268, 0.4458, 0.1453], ["O", 0.4564, 0.2758, 0.3079], ["Si", 0.1712, 0.2541, 0.7684], ["O", 0.2853, 0.3859, 0.9817], ["O", 0.0458, 0.0313, 0.3522], ["O", 0.3654, 0.8661, 0.1675], ["Zr", 0.6366, 0.1242, 0.585], ["O", 0.449, 0.251, 0.9844], ["O", 0.716, 0.0096, 0.9461], ["O", 0.007, 0.8224, 0.2656], ["O", 0.9648, 0.8081, 0.6214], ["O", 0.7516, 0.1521, 0.4637], ["O", 0.4034, 0.6182, 0.1958], ["Zr", 0.1712, 0.1097, 0.2436], ["Si", 0.065, 0.7297, 0.6921], ["Zr", 0.8356, 0.9258, 0.6507], ["O", 0.6619, 0.9313, 0.5594], ["Si", 0.0955, 0.5842, 0.5266], ["Zr", 0.3607, 0.1875, 0.4374], ["O", 0.8335, 0.2909, 0.7456], ["Si", 0.7204, 0.8863, 0.9024], ["Zr", 0.5739, 0.1214, 0.0022], ["O", 0.2303, 0.5463, 0.5464], ["O", 0.1203, 0.3323, 0.6626], ["O", 0.5992, 0.8554, 0.8432], ["O", 0.6045, 0.65, 0.091], ["Zr", 0.7987, 0.1591, 0.8467], ["O", 0.0437, 0.7245, 0.826], ["O", 0.0175, 0.6513, 0.1041], ["O", 0.9127, 0.5094, 0.221], ["O", 0.9134, 0.003, 0.1479], ["Si", 0.3772, 0.3361, 0.8946], ["Si", 0.4413, 0.8851, 0.0549], ["O", 0.4496, 0.4935, 0.5933], ["Zr", 0.6359, 0.2121, 0.3143], ["O", 0.4918, 0.6786, 0.7845], ["O", 0.2335, 0.8767, 0.4239], ["O", 0.6403, 0.2041, 0.8678], ["Zr", 0.9153, 0.1291, 0.4066], ["Si", 0.9445, 0.5336, 0.0866], ["O", 0.6603, 0.748, 0.447], ["Si", 0.5368, 0.5703, 0.1846], ["Zr", 0.3063, 0.9037, 0.5976], ["Zr", 0.0554, 0.8793, 0.4556], ["Zr", 0.0153, 0.6486, 0.2821], ["O", 0.4629, 0.4303, 0.8463], ["Si", 0.341, 0.4731, 0.5091], ["O", 0.6388, 0.2798, 0.625], ["O", 0.9561, 0.2993, 0.3887], ["Zr", 0.4095, 0.3214, 0.147], ["Zr", 0.8436, 0.4335, 0.3854], ["Si", 0.0668, 0.0737, 0.6501], ["O", 0.005, 0.8563, 0.0325], ["Zr", 0.5309, 0.5295, 0.7339], ["O", 0.5351, 0.1365, 0.4453], ["O", 0.3946, 0.8792, 0.7421], ["O", 0.8102, 0.4093, 0.5467], ["O", 0.1888, 0.7761, 0.6465], ["O", 0.0281, 0.1948, 0.1492], ["O", 0.4448, 0.0112, 0.0004], ["O", 0.3005, 0.3421, 0.5075], ["O", 0.0368, 0.4859, 0.4522], ["O", 0.0437, 0.604, 0.649], ["O", 0.413, 0.7989, 0.9568], ["O", 0.1016, 0.2607, 0.8862], ["O", 0.5781, 0.867, 0.1018], ["O", 0.8989, 0.9712, 0.4943], ["O", 0.8338, 0.6155, 0.3836], ["O", 0.2813, 0.4265, 0.1991], ["Zr", 0.1338, 0.3124, 0.0388], ["O", 0.827, 0.8498, 0.8219], ["O", 0.9563, 0.0299, 0.7216], ["O", 0.5566, 0.9254, 0.3434], ["O", 0.2558, 0.2186, 0.1369], ["O", 0.3531, 0.0654, 0.5586], ["O", 0.0207, 0.1676, 0.5522], ["O", 0.4493, 0.8401, 0.5025], ["O", 0.7407, 0.7582, 0.2333], ["O", 0.8204, 0.1604, 0.2486], ["O", 0.1296, 0.977, 0.5832], ["O", 0.7593, 0.796, 0.0107], ["O", 0.6135, 0.5883, 0.3034], ["O", 0.31, 0.2778, 0.7922], ["O", 0.3701, 0.5151, 0.382], ["O", 0.7067, 0.3571, 0.326], ["Si", 0.5872, 0.863, 0.4666], ["Si", 0.6688, 0.7654, 0.1134], ["O", 0.8574, 0.5839, 0.987], ["O", 0.1808, 0.605, 0.2745], ["O", 0.1843, 0.2131, 0.3853], ["O", 0.336, 0.0664, 0.3126], ["Si", 0.4697, 0.8001, 0.8307], ["O", 0.0668, 0.6984, 0.4464], ["Si", 0.7111, 0.6768, 0.3457], ["Si", 0.7452, 0.3651, 0.6608], ["Zr", 0.9353, 0.7364, 0.9505], ["Si", 0.8968, 0.1371, 0.1353], ["O", 0.1641, 0.1263, 0.7314], ["O", 0.6904, 0.4726, 0.7183], ["O", 0.1449, 0.9726, 0.1622], ["O", 0.5844, 0.1796, 0.1552], ["Si", 0.0195, 0.9118, 0.1524], ["O", 0.7377, 0.0556, 0.7152], ["O", 0.8431, 0.1807, 0.0139], ["Zr", 0.3793, 0.9068, 0.3263], ["Zr", 0.1046, 0.3173, 0.4953], ["O", 0.023, 0.4332, 0.0494]]}, "run_times": ["r²SCAN and HSE06 on the channel's crystal in our DFT code (8 atoms): 8 s on 16 vCPUs (Intel Xeon).", "melt, quench and vibrations of the glass with PET-MAD, 6 runs (108 atoms): 3,154 to 3,234 s each on 4 vCPUs (AMD EPYC).", "r²SCAN relaxation of the glass in our DFT code, 6 runs (108 atoms): 109 to 678 s each on 16 vCPUs (AMD EPYC, Intel Xeon).", "levels of the glass in our DFT code, once with HSE06 and twice with dielectric-dependent PBE0, 6 runs (108 atoms): 219 to 726 s each on 16 vCPUs (AMD EPYC, Intel Xeon).", "melt and quench of the insulator on the channel with PET-MAD, 10 runs (282 atoms): 818 to 1,541 s each on 16 vCPUs (AMD EPYC, Intel Xeon).", "r²SCAN relaxation of the stack in our DFT code, 10 runs (378 atoms): 175 to 393 s each on 16 vCPUs (AMD EPYC, Intel Xeon)."]}